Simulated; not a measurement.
{"formula": "La8SiSb5", "space_group": "I-4", "property": "Bader charges", "method": {"name": "r²SCAN+rVV10, with Bader's analysis of the density", "program": "our DFT code", "known_error": "In our tests on over 100 crystals, our DFT code's and VASP's mean charges of an element differed by 0.01 e in the median, and by about 0.3 e at most, in perchlorates, where our DFT code's match a calculation with all the electrons."}, "notes": ["A Bader charge is not an oxidation state: in a salt it's usually smaller, and in an alloy it also counts how the atoms share the space.", "Our own script averages the atoms' charges, and gives any maximum of the density on a bond between two like atoms of a non-metal or metalloid to those atoms.", "Electrons between the atoms, as in an electride, count as an atom's unless the density has a maximum there.", "The values leave out spin–orbit coupling."], "values": {"mean_charges_e": {"La": 1.33, "Si": -1.97, "Sb": -1.73}, "mean_basin_volumes_Å3": {"La": 25.4, "Si": 35.5, "Sb": 41.1}}, "structure": {"cell": {"a": 9.59, "c": 9.663}, "sites": [["La", "8g", 0.0699, 0.1768, 0.299], ["La", "8g", 0.0707, 0.3068, 0.9486], ["Si", "2a", 0, 0, 0], ["Sb", "2c", 0, 0.5, 0.25], ["Sb", "8g", 0.1204, 0.2519, 0.6229]], "relaxed_in": "r²SCAN+rVV10", "starting_structure": "a calculated one from the Alexandria database"}, "ground_state": {"method": "r²SCAN+rVV10", "program": "our DFT code", "energy_above_hull_meV_per_atom": 12, "magnetic_order": "none"}, "run_times": {"this_property": ["Our DFT code, r²SCAN+rVV10 single point with Bader charges (14 atoms, 192 k-points): 31 s on 16 vCPUs (AMD EPYC)."]}}